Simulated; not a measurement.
{"material": "amorphous In₄₅Sn₄₀W₁₅ oxide", "nominal_atomic_percent": {"In": 15.38, "O": 65.81, "Sn": 13.68, "W": 5.13}, "how_its_cells_were_made": "The learned potential PET-MAD-S 1.6 cooled 6 melts of about 101 atoms (starting temperature 3500 to 3800 K) at 78 to 84 K/ps, with its pressure corrected to DFT's, to 45% of their starting temperature, and then to 300 K in a few ps. VASP, in r²SCAN+rVV10 without spin, then relaxed each glass's atoms and volume at 0 K. Springs kept the hot anions from pairing. So fast a quench leaves more disorder than a real glass has, and the composition may really crystallise or unmix.", "cell": "Number 4 of 6. One cell's values scatter about the glass's.", "atoms_in_the_cell": {"In": 14, "O": 65, "Sn": 13, "W": 6}, "structure": {"method": "A learned potential's quench, last relaxed in r²SCAN+rVV10 by our DFT code.", "cubic_cell_side_angstrom": 10.878, "positions_angstrom": {"In": [[8.7, 7.82, 1.74], [7.84, 9.74, 7.02], [2.22, 1.25, 7.3], [3.87, 3.83, 9.48], [5.1, 6.92, 0.66], [1.79, 2.33, 3.89], [5.09, 6.86, 7.63], [3.08, 6.46, 4.63], [1.61, 7.94, 1.96], [6.26, 6.91, 4.32], [7.85, 10.34, 3.78], [5.04, 4.16, 2.58], [2.39, 0.25, 10.77], [8.05, 10.85, 0.32]], "O": [[10.57, 6.94, 2.18], [9.26, 10.03, 1.9], [4.72, 7.35, 5.65], [9.57, 0.09, 7.34], [10.72, 3.8, 8.77], [9.13, 6.9, 10.74], [10.76, 1.44, 3.63], [6.04, 0.37, 10.69], [6.56, 10.35, 5.44], [8.6, 9.46, 9.58], [5.27, 6.29, 2.59], [3.79, 1.53, 9.86], [1.06, 6.37, 10.26], [9.59, 0.98, 10.16], [3.02, 7.12, 8.33], [3.84, 10.18, 5.47], [0.51, 8.64, 8.93], [0.54, 9.18, 3.52], [0.48, 2.32, 6.5], [2.63, 3.25, 7.81], [7.67, 8.19, 3.53], [6.92, 8.21, 0.59], [3.85, 10.7, 1.33], [2.45, 5.17, 6.19], [2.17, 0.19, 3.32], [2.94, 9.55, 9.46], [0.45, 4.13, 2.08], [7.0, 4.69, 0.83], [9.6, 3.99, 0.16], [4.35, 0.85, 7.52], [0.62, 4.15, 4.62], [10.78, 5.95, 7.42], [3.07, 7.64, 0.37], [9.16, 8.01, 6.65], [8.33, 1.56, 4.92], [5.02, 1.09, 3.59], [9.49, 9.99, 4.97], [3.04, 8.41, 3.54], [6.75, 10.69, 2.09], [1.88, 3.48, 10.45], [3.28, 2.12, 5.44], [6.97, 3.57, 3.23], [6.7, 8.23, 7.87], [3.08, 3.21, 2.54], [0.98, 6.7, 4.51], [5.73, 6.63, 9.64], [8.38, 5.94, 8.54], [1.07, 0.82, 9.08], [9.56, 6.39, 4.63], [5.98, 2.86, 9.17], [4.05, 4.89, 0.45], [5.3, 2.47, 1.23], [6.81, 0.4, 8.13], [1.53, 8.61, 5.88], [0.9, 1.42, 0.98], [7.06, 5.51, 5.65], [5.87, 2.72, 5.97], [1.07, 9.63, 0.81], [2.05, 5.93, 2.59], [9.14, 4.76, 2.88], [4.47, 4.79, 4.52], [4.81, 4.81, 7.82], [8.22, 2.01, 1.37], [1.23, 0.14, 5.74], [9.14, 3.99, 6.24]], "Sn": [[10.18, 5.64, 9.53], [4.04, 3.88, 6.25], [2.22, 4.46, 1.22], [0.79, 4.24, 6.88], [10.17, 0.98, 5.58], [5.13, 0.86, 5.62], [7.55, 7.57, 9.61], [10.36, 10.35, 9.03], [10.51, 8.19, 5.14], [0.24, 10.83, 2.28], [7.58, 3.45, 5.14], [0.08, 2.48, 10.29], [8.85, 5.97, 6.57]], "W": [[2.13, 7.94, 9.59], [5.23, 0.81, 1.83], [8.29, 3.78, 1.54], [0.05, 5.44, 3.38], [5.51, 1.19, 9.08], [2.33, 9.75, 4.67]]}}, "density": {"method": "The volume that VASP's r²SCAN+rVV10 gave after the learned potential's quench.", "known_error": "It was 4% from the measured density (root mean square) in 45 oxide glasses and dense films.", "g_per_cm3": 6.83}, "thermal_conductivity": {"method": "Calculated by the harmonic theory of Allen and Feldman, in r²SCAN+rVV10 without spin, by our plane-wave PAW DFT code. That relaxed the cell's atoms again at its volume, to 0.003 eV/Å, and found its force constants by perturbation theory, at 500 eV and Γ. They were interpolated to 4×4×4 wavevectors, with the long-ranged forces of the Born charges. A mode's diffusivity sums its couplings to the others by the heat flux, and we gave that sum's delta function a Gaussian's standard deviation of 1.1 meV, which is four spacings of the lower half of the modes. The modes have Bose–Einstein statistics, and the structure is frozen at every temperature. Anharmonicity, the long free paths of sound waves, any electrons' heat and a film's interfaces are left out.", "known_error": "It usually reads low, and it failed its check on films. For about 55 bulk oxide glasses at room temperature, it gave a median 0.8 of the measured value, and 0.65 to 1.1 for eight in ten. About a quarter of those were measured as diffusivities, which we multiplied by our own heat capacities. For 19 oxide and nitride films the median was 0.8 too, but that range was 0.5 to 1.6, and it predicted the changes between one laboratory's films no better than assuming none. In–Zn and In–Ga–Zn oxides read 0.45 to 0.75, and no oxide of Hf or Zr could be checked. Other temperatures are nearly unchecked, and the cold values can be much lower still, as Si₃N₄'s was at 100 K.", "at_300_k_w_per_m_k": 0.712, "along_x_y_and_z_at_300_k_w_per_m_k": [0.696, 0.703, 0.738], "by_temperature_w_per_m_k": {"100 K": 0.394, "150 K": 0.518, "200 K": 0.606, "250 K": 0.668, "300 K": 0.712, "400 K": 0.767, "500 K": 0.797, "600 K": 0.815}}, "dielectric_response": {"method": "Perturbation theory in r²SCAN+rVV10 by our DFT code, on a shifted 2×2×2 mesh, with the ions' part from the harmonic modes at Γ. One soft mode can dominate that part in a cell.", "known_error": "These weren't themselves checked against measurements. In 356 oxide cells both constants were a median 2% above those of a method in VASP, whose static constant erred by about 25% against measured oxides. That one was 1.6 to 1.8 times too high for five of nine films with much La or Zr, and only 0.4 to 0.6 of the four highest measured constants, those of Nb₂O₅, SrTa₂O₆, LaLuO₃ and a bismuth borate.", "electronic_dielectric_constant": 4.31, "static_dielectric_constant": 17.2, "mean_born_charges_e": {"In": 3.48, "O": -2.1, "Sn": 4.15, "W": 5.64}}, "run_times": ["r²SCAN+rVV10 relaxation, perturbation theory with a field and Allen–Feldman sums in our DFT code (98 atoms): 596 s on 16 vCPUs (AMD EPYC)."]}